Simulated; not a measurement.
{"formula": "SrMg9Pd3", "space_group": "C2/m", "property": "optical response and colour of a metal", "method": {"name": "r²SCAN", "program": "dft", "known_error": "In our tests on 21 metals, its reflectance near 633 nm missed the measured one by 4 percentage points in the median, but by 19 to 28 in copper, TiN and AuAl₂, and in an earlier test by 38 in VN."}, "notes": ["The spectrum is that of independent particles, without local fields or spin–orbit coupling. The free electrons' damping isn't calculated, but taken as 0.1 eV. The transitions between bands are smeared by 0.1 eV, and their lifetimes, which would smooth peaks and dips, are left out.", "A reflectance is a flat surface's at normal incidence, and the colour is that of its mirror reflection in daylight. They and ε are means over polarisations. The film is free-standing and has that mean ε, and the sunlight is AM1.5G. The sphere is far smaller than the wavelength, and a value for a range is a mean over photon energy.", "The lowest plasmon is taken as the first energy at which ε₁ rises through zero with an ε₂ under 2, or under 5 if that zero is sharp. The strongest peak of energy loss can lie far higher. Over 8 eV ε₁ often grazes zero, so the plasmon can be many eV wide, and another zero could have counted. Its energy hasn't been tested against measurement."], "structure": {"cell": {"a": 5.644, "b": 14.15, "c": 7.286, "beta": 111.63}, "sites": [["Sr", "2a", 0, 0, 0], ["Mg", "2c", 0, 0, 0.5], ["Mg", "8j", 0.0931, 0.3848, 0.2178], ["Mg", "8j", 0.1624, 0.179, 0.3284], ["Pd", "2d", 0, 0.5, 0.5], ["Pd", "4e", 0.25, 0.25, 0]], "relaxed_in": "r²SCAN", "starting_structure": "a calculated one from the Alexandria database"}, "values": {"unscreened_plasma_energy_of_free_electrons_eV": 4.66, "least_unscreened_plasma_energy_over_polarisations_eV": 4.09, "polarisation_of_plasmon_and_onset": "in the direction in which the crystal conducts best", "lowest_plasmon_eV": 10.45, "interband_onset_eV": null, "reflectance_percent": {"450 nm": 62, "550 nm": 76, "633 nm": 81, "650 nm": 81}, "permittivity_at_633_nm": {"ε1": -15, "ε2": 8.3}, "interband_ε2": {"0.5 eV": 137, "0.75 eV": 68, "1 eV": 37, "1.25 eV": 23, "1.5 eV": 14, "2 eV": 7.7, "3 eV": 5.6, "5 eV": 2.6}, "plasmonic_quality_−ε1/ε2_at_633_nm": 1.8, "colour_CIELAB": {"L*": 90, "a*": -1, "b*": 11, "C*": 11}, "sunlight_absorbed_by_an_opaque_piece_percent": 21, "daylight_through_a_10_nm_film_percent": 41, "width_of_hyperbolic_range_eV": 0.0, "absorption_of_a_small_sphere_in_water_um2_per_um3": {"400 to 700 nm": 29, "700 to 1350 nm": 2.4}, "mean_interband_ε2_from_800_to_2500_nm": 47}, "ground_state": {"method": "r²SCAN", "program": "dft", "energy_above_hull_meV_per_atom": 41, "magnetic_order": "none"}, "notes_on_the_results": {"notes": ["The free electrons' plasma energy is 4.66 eV (5.2 nearly perpendicular to the ab plane, 4.7 along b and 4.1 at 3° from a). The plasmon is given for light polarised in the direction in which the crystal conducts best. With the transitions between bands, the lowest plasmon lies at 10.45 eV, where that polarisation's ε₁ rises through zero and ε₂, with the free electrons' part, is 0.86.", "For light polarised in the direction in which the crystal conducts best, the ε₂ of the transitions between bands is already over 1 at 0.3 eV, the lowest energy that is looked at, so no onset is given. A clear window, in which it stays under 1 just above the plasmon, is looked for only where the plasmon lies under 5 eV.", "At 633 nm, by axis, ε is −17 + 5.8i nearly perpendicular to the ab plane, −15 + 12i at 9° from a and −14 + 6.6i along b. Depending on the polarisation, the reflectance runs from 75 to 87%, a contrast of 12 points.", "The absorption of a small sphere of it in water has no strong, clear peak between 0.5 and 5 eV, but rises to 186 μm² per μm³ by 5 eV. The sphere's plasmon needs ε₁ near −3.5 and a small ε₂."]}, "run_times": {"this_property": ["r²SCAN single point with independent-particle optics (13 atoms, 240 k-points, 177 bands, k·p interpolation between the k-points): 75 s on 16 vCPUs (AMD EPYC)."]}}